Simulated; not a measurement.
{"material": "amorphous Sc₀.₈Ti₀.₂O₀.₉₇N₀.₄₂ on SiGe", "family": "amorphous insulators on silicon, germanium and other cubic channels", "design": {"channel": "SiGe", "host": "Sc", "guest": "Ti", "share": 0.2, "nitrogen": 0.3}, "what": "one periodic stack of amorphous Sc₀.₈Ti₀.₂O₀.₉₇N₀.₄₂ and SiGe(001), with two interfaces", "formula": "Sc43Ti11Ge44N27O62Si44", "method": "A stack is periodic, with two abrupt interfaces on SiGe(001), and has no native oxide, interlayer, hydrogen or fixed charge. The insulator has just enough extra anions to take the electrons of the faces' cut bonds. The channel is an unstrained, ordered cell of eight atoms, and not a random alloy. The insulator was melted and quenched between the faces by the learned potential PET-MAD, with every mass set to 25 u, under restraints that keep the channel whole, its back bonds free of anions, the anions apart and the film unpolarised. Then r²SCAN relaxed it for up to about eight steps at one k-point, with the channel's inner planes held, and lined up the two sides by the potentials at their atoms. The insulator's edges are medians over 6 cells of the glass alone, which PET-MAD quenched and r²SCAN relaxed. They are from PBE0 with 1/ε∞ of exact exchange, in one snapshot of PET-MAD's zero-point and 300 K vibrations. The channel's edges are HSE06's at r²SCAN's lattice, with the valence edge raised as spin–orbit coupling raises r²SCAN's. The code is our DFT code, but for the channel's lattice and spin–orbit shift and the glass's ε∞, which are VASP's.", "check_against_measurements": {"summary": "This method failed its check, against internal photoemission from one group on 12 channels and photoemission from seven groups on silicon. Between channels, a change in the insulator's conduction edge over the channel's valence edge was 0.68 eV off (root mean square), where 0.5 was allowed and predicting no change gives 0.70. A change of insulator was 0.69 eV off for electrons, against 0.64, and 0.87 for holes, against 0.92. Without silica, both were about twice as far off as predicting no change. Against internal photoemission, the conduction edges of insulators other than silica lay 0.5 eV too low on silicon, on average, and 0.5 eV too high on germanium. Barriers for holes were 0.7 eV too high on average, and Al₂O₃'s and HfO₂'s on silicon 0.9 to 2.3 eV too high. Nine of the alloy channels weren't compared, SiGe among them. The channel's gap, which the barrier for electrons subtracts, is unchecked, as are the density, the permittivity and the bonds.", "properties": {}}, "caveats": ["The potential feels no long-range field, and it sets where the ions near the interface end up, and so the interface's dipole. Melting eight pairs again in r²SCAN moved their mean barriers by up to 0.7 eV, and the standard errors leave that out.", "A stack has a gap if r²SCAN gives it over 0.3 eV at its one k-point. The others are averaged in, and the mean is unsound if they are the majority.", "By our own rule, a cell is partly crystallised if its cations' strongest Bragg peak is over half a perfect crystal's. Glassy ones have 0.15 to 0.4 of it, and some lie between.", "The hybrid's gaps of these glasses can miss those of real films by about 2 eV either way. Silica's is 9.9 eV against a measured 8.9 (Afanas'ev and Stesmans, 2000)."], "this_stack": {"electron_barrier_ev": 1.379, "hole_barrier_ev": 1.584, "r2scan_gap_at_one_k_point_ev": 0.826}, "mean_of_all_stacks": {"electron_barrier_ev": 1.303, "hole_barrier_ev": 1.661, "percent_with_a_gap": 90.0}, "partly_crystallised": false, "strongest_bragg_peak_of_the_cations": 0.175, "mean_atom_of_the_channel_faces": {"bonds_to_insulator_anions": 1.812, "bonds_to_insulator_cations": 0.062, "bonds_along_the_face": 0.0, "share_with_under_four_bonds": 0.188}, "largest_force_left_ev_angstrom": 0.302, "quench_ps": 13.8, "structure_from_learned_potential": {"lattice_angstrom": [[11.106, 0.0, 0.0], [0.0, 11.106, 0.0], [0.0, 0.0, 31.216]], "sites_fractional": [["Si", 0.021, 0.0198, 0.4524], ["Ge", 0.2207, 0.2405, 0.4385], ["Si", 0.9791, 0.4832, 0.4482], ["Ge", 0.2563, 0.7464, 0.4416], ["Si", 0.4556, 0.9616, 0.448], ["Ge", 0.7778, 0.2618, 0.4338], ["Si", 0.5415, 0.5166, 0.455], ["Ge", 0.7193, 0.7541, 0.4396], ["Si", 0.1158, 0.3894, 0.3985], ["Ge", 0.3717, 0.1168, 0.4027], ["Si", 0.1152, 0.8763, 0.4044], ["Ge", 0.3883, 0.6077, 0.404], ["Si", 0.62, 0.3802, 0.4021], ["Ge", 0.89, 0.1079, 0.3963], ["Si", 0.5986, 0.8797, 0.3969], ["Ge", 0.875, 0.6284, 0.404], ["Si", 0.0045, 0.2499, 0.3549], ["Ge", 0.2409, 0.9968, 0.3565], ["Si", 0.0006, 0.7496, 0.3582], ["Ge", 0.2505, 0.503, 0.3561], ["Si", 0.5007, 0.2473, 0.3585], ["Ge", 0.741, 0.9977, 0.3555], ["Si", 0.4942, 0.742, 0.3551], ["Ge", 0.7475, 0.503, 0.3568], ["Si", 0.1223, 0.125, 0.3113], ["Ge", 0.3778, 0.375, 0.3113], ["Si", 0.1223, 0.625, 0.3113], ["Ge", 0.3778, 0.875, 0.3113], ["Si", 0.6223, 0.125, 0.3113], ["Ge", 0.8778, 0.375, 0.3113], ["Si", 0.6223, 0.625, 0.3113], ["Ge", 0.8778, 0.875, 0.3113], ["Si", 0.0027, 0.0, 0.2668], ["Ge", 0.2472, 0.25, 0.2668], ["Si", 0.0027, 0.5, 0.2668], ["Ge", 0.2472, 0.75, 0.2668], ["Si", 0.5027, 0.0, 0.2668], ["Ge", 0.7472, 0.25, 0.2668], ["Si", 0.5027, 0.5, 0.2668], ["Ge", 0.7472, 0.75, 0.2668], ["Si", 0.1223, 0.375, 0.2224], ["Ge", 0.3778, 0.125, 0.2224], ["Si", 0.1223, 0.875, 0.2224], ["Ge", 0.3778, 0.625, 0.2224], ["Si", 0.6223, 0.375, 0.2224], ["Ge", 0.8778, 0.125, 0.2224], ["Si", 0.6223, 0.875, 0.2224], ["Ge", 0.8778, 0.625, 0.2224], ["Si", 0.0027, 0.25, 0.1779], ["Ge", 0.2472, 0.0, 0.1779], ["Si", 0.0027, 0.75, 0.1779], ["Ge", 0.2472, 0.5, 0.1779], ["Si", 0.5027, 0.25, 0.1779], ["Ge", 0.7472, 0.0, 0.1779], ["Si", 0.5027, 0.75, 0.1779], ["Ge", 0.7472, 0.5, 0.1779], ["Si", 0.1223, 0.125, 0.1334], ["Ge", 0.3778, 0.375, 0.1334], ["Si", 0.1223, 0.625, 0.1334], ["Ge", 0.3778, 0.875, 0.1334], ["Si", 0.6223, 0.125, 0.1334], ["Ge", 0.8778, 0.375, 0.1334], ["Si", 0.6223, 0.625, 0.1334], ["Ge", 0.8778, 0.875, 0.1334], ["Si", 0.0091, 0.9977, 0.0881], ["Ge", 0.25, 0.251, 0.0858], ["Si", 0.0029, 0.5043, 0.0893], ["Ge", 0.2504, 0.7468, 0.0869], ["Si", 0.5075, 0.9979, 0.088], ["Ge", 0.7508, 0.2481, 0.0913], ["Si", 0.5066, 0.502, 0.0865], ["Ge", 0.7501, 0.7467, 0.0839], ["Si", 0.129, 0.3936, 0.0443], ["Ge", 0.3897, 0.124, 0.0419], ["Si", 0.1347, 0.8805, 0.0413], ["Ge", 0.3885, 0.6312, 0.0397], ["Si", 0.639, 0.3757, 0.0455], ["Ge", 0.8856, 0.1311, 0.0481], ["Si", 0.6204, 0.8746, 0.0387], ["Ge", 0.896, 0.6273, 0.039], ["Si", 0.9964, 0.271, 0.0058], ["Ge", 0.3031, 0.963, 0.9967], ["Si", 0.0444, 0.7387, 0.9931], ["Ge", 0.2413, 0.5305, 0.9925], ["Si", 0.5469, 0.2293, 0.0026], ["Ge", 0.7522, 0.0186, 0.0004], ["Si", 0.4618, 0.7922, 0.9914], ["Ge", 0.7793, 0.4781, 0.9945], ["O", 0.459, 0.3133, 0.7752], ["Sc", 0.8275, 0.8625, 0.5358], ["Sc", 0.5502, 0.8156, 0.8796], ["Sc", 0.9234, 0.4223, 0.597], ["O", 0.6904, 0.704, 0.8878], ["O", 0.3377, 0.9339, 0.6779], ["O", 0.1328, 0.8585, 0.8746], ["Sc", 0.7012, 0.1127, 0.7252], ["Sc", 0.5953, 0.3717, 0.5538], ["O", 0.232, 0.0006, 0.7631], ["O", 0.5698, 0.2104, 0.5303], ["O", 0.0675, 0.0788, 0.8879], ["O", 0.5158, 0.4559, 0.5004], ["O", 0.2662, 0.6244, 0.5792], ["Sc", 0.1738, 0.1675, 0.9256], ["Sc", 0.2807, 0.9582, 0.6173], ["Sc", 0.0881, 0.9434, 0.5502], ["N", 0.277, 0.4242, 0.8419], ["N", 0.8189, 0.9983, 0.9478], ["Sc", 0.7176, 0.9227, 0.627], ["Ti", 0.5561, 0.0298, 0.8049], ["O", 0.0823, 0.311, 0.7274], ["Sc", 0.1568, 0.3913, 0.7916], ["O", 0.2647, 0.9003, 0.5553], ["O", 0.7755, 0.1907, 0.4858], ["O", 0.5173, 0.0423, 0.745], ["N", 0.9651, 0.0111, 0.5036], ["O", 0.2245, 0.711, 0.7029], ["Sc", 0.6344, 0.5369, 0.8828], ["Sc", 0.8148, 0.981, 0.8045], ["O", 0.579, 0.3185, 0.679], ["Sc", 0.3201, 0.6056, 0.825], ["Ti", 0.8987, 0.4658, 0.8007], ["Sc", 0.5006, 0.9013, 0.6981], ["O", 0.9863, 0.5613, 0.9001], ["Sc", 0.5841, 0.717, 0.7812], ["Sc", 0.8843, 0.4035, 0.9089], ["N", 0.4258, 0.1179, 0.8244], ["N", 0.6928, 0.1254, 0.8001], ["O", 0.371, 0.8489, 0.4644], ["N", 0.8061, 0.9717, 0.738], ["O", 0.0049, 0.3034, 0.5522], ["O", 0.5061, 0.6404, 0.8336], ["O", 0.744, 0.7234, 0.7457], ["Sc", 0.0655, 0.6971, 0.8515], ["N", 0.0452, 0.5472, 0.8103], ["O", 0.5909, 0.0076, 0.8916], ["Sc", 0.0924, 0.6241, 0.7477], ["O", 0.2215, 0.692, 0.4939], ["N", 0.278, 0.4425, 0.9446], ["O", 0.8346, 0.7882, 0.6685], ["Ti", 0.6851, 0.6496, 0.6931], ["Ti", 0.7371, 0.0814, 0.9075], ["Sc", 0.1714, 0.6379, 0.6458], ["Sc", 0.1829, 0.8855, 0.7148], ["N", 0.591, 0.7667, 0.6575], ["N", 0.3783, 0.8801, 0.8617], ["Sc", 0.852, 0.6803, 0.9155], ["O", 0.4999, 0.3104, 0.9637], ["O", 0.5038, 0.7654, 0.5641], ["Sc", 0.3768, 0.6176, 0.7179], ["O", 0.4561, 0.307, 0.593], ["Ti", 0.8644, 0.8256, 0.7237], ["O", 0.0216, 0.5333, 0.4935], ["Sc", 0.9736, 0.9273, 0.9037], ["O", 0.9774, 0.0703, 0.8004], ["O", 0.0813, 0.1856, 0.9782], ["O", 0.2286, 0.6412, 0.879], ["N", 0.7757, 0.522, 0.665], ["O", 0.7397, 0.8597, 0.4813], ["O", 0.7947, 0.2422, 0.8861], ["Sc", 0.4076, 0.1607, 0.5503], ["O", 0.8948, 0.3627, 0.4582], ["O", 0.6332, 0.875, 0.814], ["N", 0.5635, 0.5216, 0.601], ["O", 0.6116, 0.0481, 0.6667], ["O", 0.0205, 0.7939, 0.7403], ["O", 0.1994, 0.742, 0.8], ["Sc", 0.9564, 0.2081, 0.5019], ["N", 0.9925, 0.3087, 0.6392], ["N", 0.7487, 0.3375, 0.5977], ["N", 0.8787, 0.0148, 0.6271], ["O", 0.9127, 0.7858, 0.867], ["Sc", 0.6818, 0.2994, 0.8325], ["O", 0.4137, 0.0722, 0.6044], ["O", 0.047, 0.318, 0.8942], ["Sc", 0.1907, 0.3631, 0.6781], ["O", 0.9144, 0.5204, 0.7452], ["Ti", 0.4071, 0.3578, 0.9192], ["N", 0.5627, 0.5726, 0.7263], ["Sc", 0.0936, 0.6364, 0.5393], ["O", 0.0211, 0.5834, 0.5996], ["Sc", 0.4678, 0.1917, 0.651], ["Sc", 0.3487, 0.7553, 0.538], ["Sc", 0.2359, 0.9061, 0.8224], ["Sc", 0.5843, 0.3955, 0.7397], ["O", 0.4927, 0.0245, 0.4923], ["Sc", 0.3723, 0.4769, 0.604], ["Sc", 0.1585, 0.4713, 0.8943], ["O", 0.9712, 0.3185, 0.8059], ["Ti", 0.6611, 0.4251, 0.6394], ["Sc", 0.9277, 0.3927, 0.6993], ["N", 0.4649, 0.7683, 0.9386], ["N", 0.7485, 0.5146, 0.9391], ["O", 0.7146, 0.9913, 0.5627], ["O", 0.723, 0.3842, 0.7782], ["N", 0.9968, 0.7874, 0.5503], ["O", 0.086, 0.522, 0.6853], ["N", 0.3352, 0.2268, 0.8951], ["Sc", 0.962, 0.1819, 0.8538], ["O", 0.0741, 0.0342, 0.7011], ["O", 0.2654, 0.5286, 0.7597], ["Sc", 0.4099, 0.0508, 0.89], ["O", 0.6424, 0.1346, 0.9798], ["Ti", 0.1372, 0.2422, 0.585], ["O", 0.8448, 0.0242, 0.8675], ["O", 0.452, 0.7806, 0.7449], ["N", 0.7584, 0.7583, 0.5867], ["O", 0.6296, 0.6318, 0.4618], ["N", 0.2767, 0.9967, 0.94], ["O", 0.3233, 0.523, 0.6627], ["Sc", 0.2818, 0.8049, 0.9142], ["Sc", 0.6606, 0.0684, 0.5115], ["N", 0.0934, 0.1568, 0.456], ["O", 0.2266, 0.357, 0.6135], ["Ti", 0.6073, 0.6937, 0.6006], ["Ti", 0.0346, 0.997, 0.6451], ["O", 0.3334, 0.2258, 0.6924], ["O", 0.8997, 0.3567, 0.9779], ["O", 0.2206, 0.2238, 0.7885], ["O", 0.8135, 0.2383, 0.6981], ["Ti", 0.3943, 0.2974, 0.8347], ["Sc", 0.36, 0.1535, 0.7557], ["Sc", 0.9335, 0.7426, 0.6128], ["N", 0.1029, 0.8401, 0.6377], ["Sc", 0.0825, 0.1357, 0.7557], ["O", 0.2414, 0.2207, 0.5402], ["O", 0.9597, 0.7922, 0.9541], ["N", 0.1338, 0.0759, 0.6025], ["Sc", 0.839, 0.1969, 0.6368], ["N", 0.1639, 0.6658, 0.9729], ["N", 0.5258, 0.3726, 0.8669], ["O", 0.7851, 0.4656, 0.8521]]}, "structure_after_r2scan": {"lattice_angstrom": [[11.106, 0.0, 0.0], [0.0, 11.106, 0.0], [0.0, 0.0, 31.216]], "sites_fractional": [["Si", 0.0137, 0.024, 0.4547], ["Ge", 0.2165, 0.2289, 0.4332], ["Si", 0.9805, 0.4858, 0.4473], ["Ge", 0.2547, 0.7543, 0.4446], ["Si", 0.4691, 0.9545, 0.4452], ["Ge", 0.774, 0.2669, 0.4371], ["Si", 0.5303, 0.5164, 0.4524], ["Ge", 0.7228, 0.7377, 0.4376], ["Si", 0.1179, 0.3887, 0.399], ["Ge", 0.3786, 0.1134, 0.4024], ["Si", 0.1112, 0.8765, 0.4067], ["Ge", 0.3811, 0.6142, 0.405], ["Si", 0.6177, 0.3785, 0.4025], ["Ge", 0.8832, 0.1122, 0.3992], ["Si", 0.6058, 0.869, 0.3959], ["Ge", 0.876, 0.6228, 0.4014], ["Si", 0.002, 0.2484, 0.3556], ["Ge", 0.2395, 0.9949, 0.3573], ["Si", 0.0011, 0.7495, 0.3577], ["Ge", 0.2504, 0.5029, 0.3559], ["Si", 0.501, 0.2469, 0.3577], ["Ge", 0.7413, 0.997, 0.3556], ["Si", 0.4925, 0.7401, 0.3544], ["Ge", 0.7455, 0.4989, 0.356], ["Si", 0.1223, 0.125, 0.3113], ["Ge", 0.3778, 0.375, 0.3113], ["Si", 0.1223, 0.625, 0.3113], ["Ge", 0.3778, 0.875, 0.3113], ["Si", 0.6223, 0.125, 0.3113], ["Ge", 0.8778, 0.375, 0.3113], ["Si", 0.6223, 0.625, 0.3113], ["Ge", 0.8778, 0.875, 0.3113], ["Si", 0.0027, 0.0, 0.2668], ["Ge", 0.2472, 0.25, 0.2668], ["Si", 0.0027, 0.5, 0.2668], ["Ge", 0.2472, 0.75, 0.2668], ["Si", 0.5027, 0.0, 0.2668], ["Ge", 0.7472, 0.25, 0.2668], ["Si", 0.5027, 0.5, 0.2668], ["Ge", 0.7472, 0.75, 0.2668], ["Si", 0.1223, 0.375, 0.2224], ["Ge", 0.3778, 0.125, 0.2224], ["Si", 0.1223, 0.875, 0.2224], ["Ge", 0.3778, 0.625, 0.2224], ["Si", 0.6223, 0.375, 0.2224], ["Ge", 0.8778, 0.125, 0.2224], ["Si", 0.6223, 0.875, 0.2224], ["Ge", 0.8778, 0.625, 0.2224], ["Si", 0.0027, 0.25, 0.1779], ["Ge", 0.2472, 0.0, 0.1779], ["Si", 0.0027, 0.75, 0.1779], ["Ge", 0.2472, 0.5, 0.1779], ["Si", 0.5027, 0.25, 0.1779], ["Ge", 0.7472, 0.0, 0.1779], ["Si", 0.5027, 0.75, 0.1779], ["Ge", 0.7472, 0.5, 0.1779], ["Si", 0.1223, 0.125, 0.1334], ["Ge", 0.3778, 0.375, 0.1334], ["Si", 0.1223, 0.625, 0.1334], ["Ge", 0.3778, 0.875, 0.1334], ["Si", 0.6223, 0.125, 0.1334], ["Ge", 0.8778, 0.375, 0.1334], ["Si", 0.6223, 0.625, 0.1334], ["Ge", 0.8778, 0.875, 0.1334], ["Si", 0.0047, 0.9991, 0.0897], ["Ge", 0.248, 0.2535, 0.0874], ["Si", 0.0008, 0.5045, 0.0903], ["Ge", 0.2505, 0.7479, 0.0869], ["Si", 0.5027, 0.998, 0.0876], ["Ge", 0.7504, 0.2481, 0.0924], ["Si", 0.5065, 0.4993, 0.088], ["Ge", 0.75, 0.7464, 0.0852], ["Si", 0.124, 0.3915, 0.046], ["Ge", 0.3848, 0.1305, 0.0425], ["Si", 0.12, 0.8761, 0.0431], ["Ge", 0.3818, 0.6179, 0.0409], ["Si", 0.6375, 0.3739, 0.0468], ["Ge", 0.882, 0.1299, 0.0488], ["Si", 0.6218, 0.8738, 0.0398], ["Ge", 0.8917, 0.6246, 0.0394], ["Si", 0.9947, 0.2678, 0.0074], ["Ge", 0.2507, 0.0024, 0.9994], ["Si", 0.0373, 0.7348, 0.9944], ["Ge", 0.2298, 0.5237, 0.9942], ["Si", 0.5436, 0.2318, 0.004], ["Ge", 0.7479, 0.0193, 0.0023], ["Si", 0.4882, 0.7544, 0.9949], ["Ge", 0.7774, 0.4718, 0.9961], ["O", 0.4655, 0.3018, 0.7828], ["Sc", 0.8111, 0.8683, 0.5375], ["Sc", 0.5434, 0.8095, 0.8819], ["Sc", 0.8904, 0.4253, 0.5984], ["O", 0.6817, 0.6986, 0.8918], ["O", 0.3204, 0.9274, 0.6823], ["O", 0.125, 0.8533, 0.8773], ["Sc", 0.6943, 0.1051, 0.731], ["Sc", 0.5674, 0.3808, 0.5526], ["O", 0.2205, 0.9955, 0.7671], ["O", 0.5211, 0.2198, 0.5301], ["O", 0.0576, 0.078, 0.8897], ["O", 0.4962, 0.4621, 0.4984], ["O", 0.2426, 0.627, 0.5829], ["Sc", 0.1542, 0.1877, 0.9232], ["Sc", 0.2607, 0.9625, 0.6228], ["Sc", 0.0704, 0.953, 0.5541], ["N", 0.2667, 0.4228, 0.8449], ["N", 0.8164, 0.0, 0.9502], ["Sc", 0.6944, 0.9267, 0.6278], ["Ti", 0.5491, 0.0211, 0.8083], ["O", 0.0816, 0.3004, 0.7294], ["Sc", 0.1454, 0.3863, 0.7956], ["O", 0.2444, 0.9039, 0.561], ["O", 0.7669, 0.2113, 0.4915], ["O", 0.5095, 0.0361, 0.7491], ["N", 0.9566, 0.0211, 0.5058], ["O", 0.2076, 0.705, 0.7065], ["Sc", 0.6261, 0.5311, 0.8841], ["Sc", 0.807, 0.9632, 0.8092], ["O", 0.571, 0.3216, 0.6803], ["Sc", 0.3165, 0.6031, 0.831], ["Ti", 0.8855, 0.4558, 0.8006], ["Sc", 0.4846, 0.8987, 0.702], ["O", 0.9763, 0.5583, 0.9012], ["Sc", 0.5752, 0.7087, 0.7835], ["Sc", 0.8716, 0.3988, 0.9093], ["N", 0.4152, 0.1044, 0.8288], ["N", 0.6858, 0.1157, 0.8047], ["O", 0.3694, 0.8595, 0.4648], ["N", 0.7915, 0.96, 0.743], ["O", 0.9792, 0.3136, 0.5559], ["O", 0.5003, 0.637, 0.8384], ["O", 0.7365, 0.713, 0.7506], ["Sc", 0.0555, 0.6934, 0.8515], ["N", 0.0301, 0.541, 0.8113], ["O", 0.5807, 0.0001, 0.897], ["Sc", 0.0748, 0.6099, 0.7473], ["O", 0.2139, 0.7043, 0.497], ["N", 0.262, 0.4322, 0.9467], ["O", 0.8156, 0.7757, 0.6733], ["Ti", 0.6738, 0.6502, 0.6951], ["Ti", 0.727, 0.0783, 0.9103], ["Sc", 0.1506, 0.6387, 0.6485], ["Sc", 0.1636, 0.8783, 0.718], ["N", 0.5735, 0.7633, 0.6624], ["N", 0.3689, 0.8687, 0.8678], ["Sc", 0.8443, 0.6761, 0.9172], ["O", 0.4948, 0.3144, 0.9658], ["O", 0.4792, 0.786, 0.5744], ["Sc", 0.3651, 0.6199, 0.721], ["O", 0.4362, 0.3148, 0.5987], ["Ti", 0.8527, 0.8158, 0.7275], ["O", 0.0178, 0.5407, 0.4925], ["Sc", 0.9669, 0.9245, 0.9054], ["O", 0.9677, 0.0588, 0.8038], ["O", 0.0848, 0.1809, 0.9812], ["O", 0.2182, 0.6375, 0.8827], ["N", 0.7484, 0.5319, 0.6598], ["O", 0.7679, 0.8226, 0.481], ["O", 0.7811, 0.2376, 0.8876], ["Sc", 0.3673, 0.1837, 0.5608], ["O", 0.8978, 0.365, 0.458], ["O", 0.6238, 0.8673, 0.819], ["N", 0.5344, 0.5279, 0.5988], ["O", 0.5959, 0.0519, 0.6699], ["O", 0.0075, 0.7831, 0.7462], ["O", 0.1998, 0.7314, 0.8038], ["Sc", 0.9573, 0.2205, 0.504], ["N", 0.9568, 0.3004, 0.6379], ["N", 0.7164, 0.339, 0.5966], ["N", 0.8538, 0.0125, 0.6349], ["O", 0.9034, 0.7846, 0.8675], ["Sc", 0.6618, 0.2925, 0.8324], ["O", 0.3899, 0.0799, 0.611], ["O", 0.0374, 0.3144, 0.8952], ["Sc", 0.2124, 0.3772, 0.6919], ["O", 0.9031, 0.5049, 0.7445], ["Ti", 0.3973, 0.3525, 0.9213], ["N", 0.5505, 0.5708, 0.7309], ["Sc", 0.0754, 0.6433, 0.5417], ["O", 0.9978, 0.5838, 0.6007], ["Sc", 0.4598, 0.1904, 0.6569], ["Sc", 0.3307, 0.7593, 0.5446], ["Sc", 0.2325, 0.8974, 0.8258], ["Sc", 0.5742, 0.3925, 0.7415], ["O", 0.5352, 0.0085, 0.4856], ["Sc", 0.3462, 0.4778, 0.6069], ["Sc", 0.1466, 0.4723, 0.8967], ["O", 0.9616, 0.3094, 0.8067], ["Ti", 0.6328, 0.4311, 0.6379], ["Sc", 0.9318, 0.3704, 0.7011], ["N", 0.4603, 0.7587, 0.9437], ["N", 0.7429, 0.5095, 0.9411], ["O", 0.701, 0.003, 0.5667], ["O", 0.7127, 0.3772, 0.7798], ["N", 0.9797, 0.7958, 0.5552], ["O", 0.0738, 0.5135, 0.6866], ["N", 0.3281, 0.2191, 0.8988], ["Sc", 0.9452, 0.1736, 0.8545], ["O", 0.0574, 0.0297, 0.7068], ["O", 0.2483, 0.5049, 0.7552], ["Sc", 0.4001, 0.0426, 0.8943], ["O", 0.6366, 0.1343, 0.9817], ["Ti", 0.0994, 0.2486, 0.5978], ["O", 0.8342, 0.0191, 0.8707], ["O", 0.4404, 0.7795, 0.7496], ["N", 0.737, 0.7642, 0.5889], ["O", 0.6277, 0.6227, 0.4605], ["N", 0.2648, 0.9843, 0.944], ["O", 0.3177, 0.529, 0.666], ["Sc", 0.2679, 0.7945, 0.9189], ["Sc", 0.6456, 0.1021, 0.5199], ["N", 0.0966, 0.1547, 0.4586], ["O", 0.2077, 0.35, 0.6273], ["Ti", 0.5861, 0.6975, 0.6042], ["Ti", 0.0106, 0.9937, 0.6514], ["O", 0.3368, 0.2285, 0.7018], ["O", 0.898, 0.3509, 0.9788], ["O", 0.2179, 0.2213, 0.7943], ["O", 0.8034, 0.2299, 0.7023], ["Ti", 0.3807, 0.2908, 0.8376], ["Sc", 0.3523, 0.1416, 0.7615], ["Sc", 0.9087, 0.7395, 0.616], ["N", 0.0793, 0.8363, 0.6458], ["Sc", 0.0769, 0.1281, 0.7608], ["O", 0.2031, 0.2362, 0.5496], ["O", 0.9546, 0.788, 0.955], ["N", 0.1094, 0.0767, 0.6092], ["Sc", 0.8034, 0.1935, 0.6394], ["N", 0.1603, 0.6648, 0.9752], ["N", 0.5112, 0.3699, 0.8704], ["O", 0.7731, 0.4597, 0.8534]]}, "definitions": "The barrier for holes is the channel's valence edge less the insulator's, and that for electrons is the insulator's conduction edge less the channel's. By our own rule, the glass's valence edge passes over one filled level for every 20 anions, which in oxides usually puts it 0.2 to 0.7 eV under the highest, and with nitrogen can put it further. Its conduction edge passes over up to as many empty levels that are spread over fewer than ten atoms.", "run_times": ["r²SCAN and HSE06 on the channel's crystal in our DFT code (8 atoms): 40 s on 16 vCPUs (AMD EPYC).", "melt, quench and vibrations of the glass with PET-MAD, 6 runs (110 atoms): 1,039 to 2,743 s each on 4 vCPUs (AMD EPYC, Intel Xeon).", "r²SCAN relaxation of the glass in our DFT code, 6 runs (110 atoms): 439 to 828 s each on 16 vCPUs (Intel Xeon).", "levels of the glass in our DFT code, once with HSE06 and twice with dielectric-dependent PBE0, 6 runs (110 atoms): 447 to 686 s each on 16 vCPUs (AMD EPYC, Intel Xeon).", "melt and quench of the insulator on the channel with PET-MAD, 10 runs (231 atoms): 838 to 1,572 s each on 16 vCPUs (AMD EPYC, Intel Xeon).", "r²SCAN relaxation of the stack in our DFT code, 10 runs (231 atoms): 245 to 659 s each on 16 vCPUs (AMD EPYC, Intel Xeon)."]}